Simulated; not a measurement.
{"formula": "RbCeCoF6", "space_group": "Imma", "property": "band gap", "method": {"name": "HSE06, without phonons or spin–orbit coupling", "program": "dft", "known_error": "In our tests on 44 magnetic insulators of 3d metals, HSE06 missed the measured gap, mostly an edge of absorption, by 0.7 eV on average, and was usually too wide."}, "notes": ["Excitations within a partly filled d shell can absorb light far below this gap.", "Coordinates of k are in the reciprocal axes of the conventional cell.", "The remaining notes are on the crystal's structure and ground state.", "r²SCAN+U can choose the wrong magnetic order, or give one to a crystal that really has none."], "caution": "The crystal's structure or ground state is in some doubt; see the notes after the results.", "values": {"band_gap_eV": 4.39, "gap_type": "direct", "valence_top_at": "Γ", "conduction_bottom_at": "Γ", "least_direct_gap_eV": 4.39, "sizes_of_the_largest_moments_within_atomic_spheres_μB": {"Co": 2.64, "Ce": 0.94}}, "structure": {"cell": {"a": 7.341, "b": 7.896, "c": 10.307}, "sites": [["Rb", "4e", 0, 0.25, 0.583], ["Ce", "4a", 0, 0, 0], ["Co", "4c", 0.25, 0.25, 0.25], ["F", "4e", 0, 0.25, 0.1577], ["F", "4e", 0, 0.25, 0.8778], ["F", "16j", 0.2251, 0.0645, 0.3839]], "relaxed_in": "r²SCAN+U (U = 1 eV on Ce and 2.3 eV on Co)", "starting_structure": "a calculated one from the Alexandria database"}, "ground_state": {"method": "r²SCAN+U", "program": "dft", "energy_above_hull_meV_per_atom": 85, "band_gap_eV": 2.15, "magnetic_order": "antiferromagnetic", "kind_of_order_is_decided_in_this_method": false}, "notes_on_the_results": {"notes": ["The valence bands are as high at the zone-boundary point k = (0.5, 0, 0.5), to within 0.01 eV.", "The remaining notes are on the crystal's structure and ground state.", "The magnetic order is undecided, since the lowest states are too close to rank with confidence."]}, "run_times": {"this_property": ["HSE06 single point with band energies, with its SCF unconverged, 2 runs (18 atoms, 3×3×3 k-mesh, bands at 7 k-points, spin-polarised): 1.8 to 3.4 min each on 16 vCPUs (Intel Xeon).", "PBEsol+U single point, 2 runs (18 atoms, 2×2×2 k-mesh, spin-polarised): 33 s to 4.5 min each on 4 vCPUs (Intel Xeon).", "PBEsol+U search for the lowest filling of the orbitals (18 atoms, 2×2×2 k-mesh, spin-polarised, light settings): 5.1 min on 4 vCPUs (Intel Xeon).", "HSE06 single point with band energies (18 atoms, 3×3×3 k-mesh, bands at 10 k-points, spin-polarised): 11 min on 16 vCPUs (Intel Xeon).", "Together these used 5.0 vCPU-hours."]}}